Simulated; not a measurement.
{"series": "Fluorite oxides with 4 Nb on cation sites and 4 N on anion sites, in a cell of 32 formula units, stress-free", "what_changes": "the host", "about": "These values are gathered from the members' own records, and the series may have further members that aren't given here. A pair of members is compared in the methods that have both. The methods disagree on it if two put it in opposite orders, each by more than any stated margin, and it's otherwise too close to tell if one is within that margin. Signs are counted likewise. A percentage is null where the mean size is within the margin. Agreement between methods doesn't show that they're right.", "quantities": [{"quantity": "the monoclinic (P2₁/c) phase's energy over the polar phase's, in meV per formula unit", "methods_and_checks": ["DFT, from structures that the learned potential PET-MAD proposed. Each semilocal functional has its own relaxations, and any other method is a single point on those of r²SCAN+rVV10. The nearest checks against measurements follow, for r²SCAN+rVV10. The tetragonal phase's energy over the monoclinic's at 0 K, against the heats of that change in hot HfO2 and ZrO2: 28% too high on 2 values (mark 30%); the change is 98% off. This missed our marks. Whether the dopants with which one lab found a high remanent polarisation (Y, La, Sr, Ba, Nd, Sm and Er) favour polar over monoclinic HfO2, at 6.25%, more than those with a low one (Al, Ga, In, Mg, Co and Ni): 42 of 42 pairs go the right way. This met our marks. The order within either group wasn't tested. Which way HfO2's phases move with more Y, Sr, Ba, Mg or Ce, against experiment: 5 of 6 go the right way. This met our marks. The wrong one is Mg's."], "members": [{"member": "Hf0.5Zr0.5O2", "r²SCAN+rVV10": -50.2, "r²SCAN": -66.4, "PBEsol": -67.8, "LDA": -57.1, "HSE06": -77.3}, {"member": "HfO2", "r²SCAN+rVV10": -55.7, "r²SCAN": -72.4, "PBEsol": -71.4, "LDA": -61.6, "HSE06": -80.3}, {"member": "ZrO2", "r²SCAN+rVV10": -44.7, "r²SCAN": -60.4, "PBEsol": -63.1, "LDA": -51.5, "HSE06": -73.2}], "agreement": {"margin": 2.0, "all methods": {"on_each_member's_sign": {"agree": 3, "disagree": 0}, "on_each_pair's_order": {"agree": 3, "disagree": 0}}, "r²SCAN against r²SCAN+rVV10": {"on_each_member's_sign": {"agree": 3, "disagree": 0}, "on_each_pair's_order": {"agree": 3, "disagree": 0}, "mean_difference": -16.2, "mean_absolute_difference_as_percent_of_the_mean_size": 32.3, "mean_absolute_difference_in_changes_between_members_as_percent_of_their_mean_size": 9.1}, "PBEsol against r²SCAN+rVV10": {"on_each_member's_sign": {"agree": 3, "disagree": 0}, "on_each_pair's_order": {"agree": 3, "disagree": 0}, "mean_difference": -17.2, "mean_absolute_difference_as_percent_of_the_mean_size": 34.3, "mean_absolute_difference_in_changes_between_members_as_percent_of_their_mean_size": 24.5}, "LDA against r²SCAN+rVV10": {"on_each_member's_sign": {"agree": 3, "disagree": 0}, "on_each_pair's_order": {"agree": 3, "disagree": 0}, "mean_difference": -6.53, "mean_absolute_difference_as_percent_of_the_mean_size": 13.0, "mean_absolute_difference_in_changes_between_members_as_percent_of_their_mean_size": 9.1}, "HSE06 against r²SCAN+rVV10": {"on_each_member's_sign": {"agree": 3, "disagree": 0}, "on_each_pair's_order": {"agree": 3, "disagree": 0}, "mean_difference": -26.7, "mean_absolute_difference_as_percent_of_the_mean_size": 53.3, "mean_absolute_difference_in_changes_between_members_as_percent_of_their_mean_size": 35.5}}}, {"quantity": "the tetragonal (P4₂/nmc) phase's energy over the polar phase's, in meV per formula unit", "methods_and_checks": ["DFT, from structures that the learned potential PET-MAD proposed. Each semilocal functional has its own relaxations, and any other method is a single point on those of r²SCAN+rVV10. The nearest checks against measurements follow, for r²SCAN+rVV10. The tetragonal phase's energy over the monoclinic's at 0 K, against the heats of that change in hot HfO2 and ZrO2: 28% too high on 2 values (mark 30%); the change is 98% off. This missed our marks. Whether the dopants with which one lab found a high remanent polarisation (Y, La, Sr, Ba, Nd, Sm and Er) favour polar over monoclinic HfO2, at 6.25%, more than those with a low one (Al, Ga, In, Mg, Co and Ni): 42 of 42 pairs go the right way. This met our marks. The order within either group wasn't tested. Which way HfO2's phases move with more Y, Sr, Ba, Mg or Ce, against experiment: 5 of 6 go the right way. This met our marks. The wrong one is Mg's."], "members": [{"member": "Hf0.5Zr0.5O2", "r²SCAN+rVV10": 43.8, "r²SCAN": 40.8, "PBEsol": 45.5, "LDA": 45.6, "HSE06": 38.5}, {"member": "HfO2", "r²SCAN+rVV10": 63.1, "r²SCAN": 59.4, "PBEsol": 62.3, "LDA": 64.7, "HSE06": 54.9}, {"member": "ZrO2", "r²SCAN+rVV10": 22.9, "r²SCAN": 22.1, "PBEsol": 26.3, "LDA": 20.3, "HSE06": 22.7}], "agreement": {"margin": 2.0, "all methods": {"on_each_member's_sign": {"agree": 3, "disagree": 0}, "on_each_pair's_order": {"agree": 3, "disagree": 0}}, "r²SCAN against r²SCAN+rVV10": {"on_each_member's_sign": {"agree": 3, "disagree": 0}, "on_each_pair's_order": {"agree": 3, "disagree": 0}, "mean_difference": -2.5, "mean_absolute_difference_as_percent_of_the_mean_size": 5.8, "mean_absolute_difference_in_changes_between_members_as_percent_of_their_mean_size": 7.2}, "PBEsol against r²SCAN+rVV10": {"on_each_member's_sign": {"agree": 3, "disagree": 0}, "on_each_pair's_order": {"agree": 3, "disagree": 0}, "mean_difference": 1.43, "mean_absolute_difference_as_percent_of_the_mean_size": 4.5, "mean_absolute_difference_in_changes_between_members_as_percent_of_their_mean_size": 10.4}, "LDA against r²SCAN+rVV10": {"on_each_member's_sign": {"agree": 3, "disagree": 0}, "on_each_pair's_order": {"agree": 3, "disagree": 0}, "mean_difference": 0.267, "mean_absolute_difference_as_percent_of_the_mean_size": 4.6, "mean_absolute_difference_in_changes_between_members_as_percent_of_their_mean_size": 10.9}, "HSE06 against r²SCAN+rVV10": {"on_each_member's_sign": {"agree": 3, "disagree": 0}, "on_each_pair's_order": {"agree": 3, "disagree": 0}, "mean_difference": -4.57, "mean_absolute_difference_as_percent_of_the_mean_size": 10.6, "mean_absolute_difference_in_changes_between_members_as_percent_of_their_mean_size": 19.9}}}, {"quantity": "the polar phase's gap, in eV", "methods_and_checks": ["DFT, from structures that the learned potential PET-MAD proposed. Each semilocal functional has its own relaxations, and any other method is a single point on those of r²SCAN+rVV10. The gap counts a defect's level. The nearest checks against measurements follow. The HSE06 gap, against a film of Hf0.5Zr0.5O2: 6% too high on 1 value (mark 10%). This met our marks."], "members": [{"member": "Hf0.5Zr0.5O2", "r²SCAN+rVV10": 3.01, "r²SCAN": 3.03, "PBEsol": 2.66, "LDA": 2.66, "HSE06": 3.91}, {"member": "HfO2", "r²SCAN+rVV10": 2.99, "r²SCAN": 3.0, "PBEsol": 2.63, "LDA": 2.64, "HSE06": 3.89}, {"member": "ZrO2", "r²SCAN+rVV10": 3.03, "r²SCAN": 3.05, "PBEsol": 2.67, "LDA": 2.67, "HSE06": 3.91}], "agreement": {"margin": 0.03, "all methods": {"on_each_member's_sign": {"agree": 3, "disagree": 0}, "on_each_pair's_order": {"agree": 0, "disagree": 0, "too_close_to_tell": 3}}, "r²SCAN against r²SCAN+rVV10": {"on_each_member's_sign": {"agree": 3, "disagree": 0}, "on_each_pair's_order": {"agree": 1, "disagree": 0, "too_close_to_tell": 2}, "mean_difference": 0.0167, "mean_absolute_difference_as_percent_of_the_mean_size": 0.6, "mean_absolute_difference_in_changes_between_members_as_percent_of_their_mean_size": null}, "PBEsol against r²SCAN+rVV10": {"on_each_member's_sign": {"agree": 3, "disagree": 0}, "on_each_pair's_order": {"agree": 1, "disagree": 0, "too_close_to_tell": 2}, "mean_difference": -0.357, "mean_absolute_difference_as_percent_of_the_mean_size": 11.8, "mean_absolute_difference_in_changes_between_members_as_percent_of_their_mean_size": null}, "LDA against r²SCAN+rVV10": {"on_each_member's_sign": {"agree": 3, "disagree": 0}, "on_each_pair's_order": {"agree": 0, "disagree": 0, "too_close_to_tell": 3}, "mean_difference": -0.353, "mean_absolute_difference_as_percent_of_the_mean_size": 11.7, "mean_absolute_difference_in_changes_between_members_as_percent_of_their_mean_size": null}, "HSE06 against r²SCAN+rVV10": {"on_each_member's_sign": {"agree": 3, "disagree": 0}, "on_each_pair's_order": {"agree": 0, "disagree": 0, "too_close_to_tell": 3}, "mean_difference": 0.893, "mean_absolute_difference_as_percent_of_the_mean_size": 29.7, "mean_absolute_difference_in_changes_between_members_as_percent_of_their_mean_size": null}}}, {"quantity": "the barrier to uniform reversal by the tetragonal structure, in meV per formula unit", "methods_and_checks": ["DFT, from structures that the learned potential PET-MAD proposed. Each semilocal functional has its own relaxations, and any other method is a single point on those of r²SCAN+rVV10. A barrier is its top over the starting state, so it leaves out the larger climb from any lower structure on the way. Barriers have no measured values. The nearest checks against measurements follow, for r²SCAN+rVV10. The steepest slope of a uniform reversal's energy against its polarisation, on the route where it's least, against the coercive fields along c of (111) HfO2 films with Ce, Y or Zr: 7.7 times as large on 5 values (mark 50%). This missed our marks. Films switch by nuclei and moving walls."], "members": [{"member": "Hf0.5Zr0.5O2", "r²SCAN+rVV10": 56.8, "r²SCAN": 52.8, "PBEsol": 58.0, "LDA": 60.3, "HSE06": 50.6}, {"member": "HfO2", "r²SCAN+rVV10": 77.0, "r²SCAN": 72.3, "PBEsol": 74.9, "LDA": 79.3, "HSE06": 68.0}, {"member": "ZrO2", "r²SCAN+rVV10": 40.2, "r²SCAN": 37.3, "PBEsol": 42.8, "LDA": 41.8, "HSE06": 37.1}], "agreement": {"margin": 2.0, "all methods": {"on_each_member's_sign": {"agree": 3, "disagree": 0}, "on_each_pair's_order": {"agree": 3, "disagree": 0}}, "r²SCAN against r²SCAN+rVV10": {"on_each_member's_sign": {"agree": 3, "disagree": 0}, "on_each_pair's_order": {"agree": 3, "disagree": 0}, "mean_difference": -3.87, "mean_absolute_difference_as_percent_of_the_mean_size": 6.7, "mean_absolute_difference_in_changes_between_members_as_percent_of_their_mean_size": 4.9}, "PBEsol against r²SCAN+rVV10": {"on_each_member's_sign": {"agree": 3, "disagree": 0}, "on_each_pair's_order": {"agree": 3, "disagree": 0}, "mean_difference": 0.567, "mean_absolute_difference_as_percent_of_the_mean_size": 3.4, "mean_absolute_difference_in_changes_between_members_as_percent_of_their_mean_size": 12.8}, "LDA against r²SCAN+rVV10": {"on_each_member's_sign": {"agree": 3, "disagree": 0}, "on_each_pair's_order": {"agree": 3, "disagree": 0}, "mean_difference": 2.47, "mean_absolute_difference_as_percent_of_the_mean_size": 4.3, "mean_absolute_difference_in_changes_between_members_as_percent_of_their_mean_size": 5.2}, "HSE06 against r²SCAN+rVV10": {"on_each_member's_sign": {"agree": 3, "disagree": 0}, "on_each_pair's_order": {"agree": 3, "disagree": 0}, "mean_difference": -6.1, "mean_absolute_difference_as_percent_of_the_mean_size": 10.5, "mean_absolute_difference_in_changes_between_members_as_percent_of_their_mean_size": 16.0}}}, {"quantity": "the barrier to uniform reversal across the cation planes, in meV per formula unit", "methods_and_checks": ["DFT, from structures that the learned potential PET-MAD proposed. Each semilocal functional has its own relaxations, and any other method is a single point on those of r²SCAN+rVV10. A barrier is its top over the starting state, so it leaves out the larger climb from any lower structure on the way. Barriers have no measured values. The nearest checks against measurements follow, for r²SCAN+rVV10. The steepest slope of a uniform reversal's energy against its polarisation, on the route where it's least, against the coercive fields along c of (111) HfO2 films with Ce, Y or Zr: 7.7 times as large on 5 values (mark 50%). This missed our marks. Films switch by nuclei and moving walls."], "members": [{"member": "Hf0.5Zr0.5O2", "r²SCAN+rVV10": 130.3, "r²SCAN": 140.1, "PBEsol": 132.1, "LDA": 133.3, "HSE06": 154.8}, {"member": "HfO2", "r²SCAN+rVV10": 150.9, "r²SCAN": 160.9, "PBEsol": 151.5, "LDA": 153.1, "HSE06": 174.0}, {"member": "ZrO2", "r²SCAN+rVV10": 113.1, "r²SCAN": 122.8, "PBEsol": 117.1, "LDA": 118.2, "HSE06": 139.6}], "agreement": {"margin": 2.0, "all methods": {"on_each_member's_sign": {"agree": 3, "disagree": 0}, "on_each_pair's_order": {"agree": 3, "disagree": 0}}, "r²SCAN against r²SCAN+rVV10": {"on_each_member's_sign": {"agree": 3, "disagree": 0}, "on_each_pair's_order": {"agree": 3, "disagree": 0}, "mean_difference": 9.83, "mean_absolute_difference_as_percent_of_the_mean_size": 7.5, "mean_absolute_difference_in_changes_between_members_as_percent_of_their_mean_size": 0.8}, "PBEsol against r²SCAN+rVV10": {"on_each_member's_sign": {"agree": 3, "disagree": 0}, "on_each_pair's_order": {"agree": 3, "disagree": 0}, "mean_difference": 2.13, "mean_absolute_difference_as_percent_of_the_mean_size": 1.6, "mean_absolute_difference_in_changes_between_members_as_percent_of_their_mean_size": 9.0}, "LDA against r²SCAN+rVV10": {"on_each_member's_sign": {"agree": 3, "disagree": 0}, "on_each_pair's_order": {"agree": 3, "disagree": 0}, "mean_difference": 3.43, "mean_absolute_difference_as_percent_of_the_mean_size": 2.6, "mean_absolute_difference_in_changes_between_members_as_percent_of_their_mean_size": 7.7}, "HSE06 against r²SCAN+rVV10": {"on_each_member's_sign": {"agree": 3, "disagree": 0}, "on_each_pair's_order": {"agree": 3, "disagree": 0}, "mean_difference": 24.7, "mean_absolute_difference_as_percent_of_the_mean_size": 18.8, "mean_absolute_difference_in_changes_between_members_as_percent_of_their_mean_size": 9.0}}}, {"quantity": "the barrier on the lowest free path found, in meV per formula unit", "methods_and_checks": ["DFT, from structures that the learned potential PET-MAD proposed. Each semilocal functional has its own relaxations, and any other method is a single point on those of r²SCAN+rVV10. A barrier is its top over the starting state, so it leaves out the larger climb from any lower structure on the way. On a free path the rows of atoms needn't reverse in step, so its barrier depends on the cell's size. The main method is r²SCAN+rVV10. The other methods have only the saddle that is highest in the main one. Barriers have no measured values. The nearest checks against measurements follow, for r²SCAN+rVV10. The steepest slope of a uniform reversal's energy against its polarisation, on the route where it's least, against the coercive fields along c of (111) HfO2 films with Ce, Y or Zr: 7.7 times as large on 5 values (mark 50%). This missed our marks. Films switch by nuclei and moving walls."], "members": [{"member": "Hf0.5Zr0.5O2", "r²SCAN+rVV10": 50.3, "r²SCAN": 47.8, "PBEsol": 50.6, "LDA": 49.4, "HSE06": 45.9}, {"member": "HfO2", "r²SCAN+rVV10": 59.9, "r²SCAN": 64.2, "PBEsol": 58.4, "LDA": 58.3}, {"member": "ZrO2", "r²SCAN+rVV10": 36.2, "r²SCAN": 33.7, "PBEsol": 37.9, "LDA": 36.4, "HSE06": 33.6}]}, {"quantity": "the polarisation that reverses by the tetragonal structure, in μC/cm²", "methods_and_checks": ["DFT, from structures that the learned potential PET-MAD proposed. Each semilocal functional has its own relaxations, and any other method is a single point on those of r²SCAN+rVV10. The nearest checks against measurements follow, for r²SCAN+rVV10. The polarisation by the tetragonal route, against spontaneous ones inferred from Y-doped HfO2 films: 12% off on 3 values (mark 20%). This met our marks. That polarisation, against √3 times the remanent one of (111) HfO2 films with Ce, Y or Zr: 2.1 times as large on 5 values (mark 20%); the changes are 46% off; 2 of 2 go the right way. This missed our marks. A remanent value counts only the part of a film that is polar and switches."], "members": [{"member": "Hf0.5Zr0.5O2", "r²SCAN+rVV10": 54.4, "r²SCAN": 52.3, "PBEsol": 55.3, "LDA": 57.6}, {"member": "HfO2", "r²SCAN+rVV10": 54.6, "r²SCAN": 52.5, "PBEsol": 55.3, "LDA": 57.8}, {"member": "ZrO2", "r²SCAN+rVV10": 54.2, "r²SCAN": 52.0, "PBEsol": 55.3, "LDA": 57.4}], "agreement": {"margin": 0.3, "all methods": {"on_each_member's_sign": {"agree": 3, "disagree": 0}, "on_each_pair's_order": {"agree": 0, "disagree": 0, "too_close_to_tell": 3}}, "r²SCAN against r²SCAN+rVV10": {"on_each_member's_sign": {"agree": 3, "disagree": 0}, "on_each_pair's_order": {"agree": 1, "disagree": 0, "too_close_to_tell": 2}, "mean_difference": -2.13, "mean_absolute_difference_as_percent_of_the_mean_size": 3.9, "mean_absolute_difference_in_changes_between_members_as_percent_of_their_mean_size": null}, "PBEsol against r²SCAN+rVV10": {"on_each_member's_sign": {"agree": 3, "disagree": 0}, "on_each_pair's_order": {"agree": 0, "disagree": 0, "too_close_to_tell": 3}, "mean_difference": 0.9, "mean_absolute_difference_as_percent_of_the_mean_size": 1.7, "mean_absolute_difference_in_changes_between_members_as_percent_of_their_mean_size": null}, "LDA against r²SCAN+rVV10": {"on_each_member's_sign": {"agree": 3, "disagree": 0}, "on_each_pair's_order": {"agree": 1, "disagree": 0, "too_close_to_tell": 2}, "mean_difference": 3.2, "mean_absolute_difference_as_percent_of_the_mean_size": 5.9, "mean_absolute_difference_in_changes_between_members_as_percent_of_their_mean_size": null}}}, {"quantity": "the polarisation that reverses across the cation planes, in μC/cm²", "methods_and_checks": ["DFT, from structures that the learned potential PET-MAD proposed. Each semilocal functional has its own relaxations, and any other method is a single point on those of r²SCAN+rVV10. The nearest checks against measurements follow, for r²SCAN+rVV10. The polarisation by the tetragonal route, against spontaneous ones inferred from Y-doped HfO2 films: 12% off on 3 values (mark 20%). This met our marks. That polarisation, against √3 times the remanent one of (111) HfO2 films with Ce, Y or Zr: 2.1 times as large on 5 values (mark 20%); the changes are 46% off; 2 of 2 go the right way. This missed our marks. A remanent value counts only the part of a film that is polar and switches."], "members": [{"member": "Hf0.5Zr0.5O2", "r²SCAN+rVV10": 66.7, "r²SCAN": 68.2, "PBEsol": 66.3, "LDA": 66.1}, {"member": "HfO2", "r²SCAN+rVV10": 67.5, "r²SCAN": 68.9, "PBEsol": 67.0, "LDA": 66.7}, {"member": "ZrO2", "r²SCAN+rVV10": 66.0, "r²SCAN": 67.6, "PBEsol": 65.6, "LDA": 65.5}], "agreement": {"margin": 0.3, "all methods": {"on_each_member's_sign": {"agree": 3, "disagree": 0}, "on_each_pair's_order": {"agree": 3, "disagree": 0}}, "r²SCAN against r²SCAN+rVV10": {"on_each_member's_sign": {"agree": 3, "disagree": 0}, "on_each_pair's_order": {"agree": 3, "disagree": 0}, "mean_difference": 1.5, "mean_absolute_difference_as_percent_of_the_mean_size": 2.2, "mean_absolute_difference_in_changes_between_members_as_percent_of_their_mean_size": 13.3}, "PBEsol against r²SCAN+rVV10": {"on_each_member's_sign": {"agree": 3, "disagree": 0}, "on_each_pair's_order": {"agree": 3, "disagree": 0}, "mean_difference": -0.433, "mean_absolute_difference_as_percent_of_the_mean_size": 0.6, "mean_absolute_difference_in_changes_between_members_as_percent_of_their_mean_size": 6.7}, "LDA against r²SCAN+rVV10": {"on_each_member's_sign": {"agree": 3, "disagree": 0}, "on_each_pair's_order": {"agree": 3, "disagree": 0}, "mean_difference": -0.633, "mean_absolute_difference_as_percent_of_the_mean_size": 0.9, "mean_absolute_difference_in_changes_between_members_as_percent_of_their_mean_size": 20.0}}}]}